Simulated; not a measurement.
{"formula": "CH6MnN10", "space_group": "P2_1/c", "property": "relaxed structure and formation energy", "method": {"name": "r²SCAN+rVV10", "program": "dft", "known_error": "On molecular and organic crystals with hydrogen in our tests, none with a Hubbard U, it put 14 formation energies 0.1 eV per atom below their measured enthalpies, and made volumes 5% too small, on average. Its competing phases and elements may have used any of our builds. Put on one zero, their energies agreed within 0.13 meV per atom in nine of ten, but about one magnetic run in fifty ended in another state."}, "notes": ["The hull is built from a list of measured and predicted phases of these elements, in the same method. Most of those were relaxed by a learned potential and then loosely by DFT, which in a few left the potential's cell as it was.", "In our tests the cohesive energies of 22 transition metals missed by 0.4 eV per atom on average, and a compound carries its elements' errors in proportion.", "The formation energy leaves out zero-point energy, which matters with so much hydrogen, and in our tests those of compounds rich in N–H bonds lay 0.06 to 0.19 eV per atom below their measured enthalpies.", "An organic compound can lie far above the hull and still keep, since its bonds change only over high barriers.", "The groups are judged by their atoms' distances, and leave out bonds to metals.", "A label such as N1 counts that element's sites, in the structure's order.", "Our list of phases has no other structure of this formula, so none was compared.", "r²SCAN makes azides too stable beside N₂. In our tests without dispersion, 11 metal azides all came out below their measured formation enthalpies (Gray and Waddington, 1956, Proc. R. Soc. Lond. A 235, 106), by 0.5 to 1.1 eV for each N₃ group. So an azide can seem stable though the real one would release energy by giving off N₂.", "Without a U, the gap in r²SCAN+rVV10 of a compound with moments on an open d shell can be several times too narrow.", "r²SCAN+rVV10 can choose the wrong magnetic order, or give one to a crystal that really has none."], "caution": "Some of these results are doubtful; see the notes after them.", "structure": {"cell": {"a": 8.789, "b": 7.275, "c": 12.279, "beta": 103.11}, "sites": [["Mn", "4e", 0.2286, 0.2438, 0.1775], ["C", "4e", 0.3045, 0.7146, 0.9491], ["N", "4e", 0.0205, 0.0894, 0.1918], ["N", "4e", 0.0266, 0.54, 0.2312], ["N", "4e", 0.0746, 0.0134, 0.655], ["N", "4e", 0.1626, 0.197, 0.0007], ["N", "4e", 0.1916, 0.7373, 0.5179], ["N", "4e", 0.23, 0.21, 0.9288], ["N", "4e", 0.2978, 0.2208, 0.857], ["N", "4e", 0.3673, 0.5049, 0.692], ["N", "4e", 0.4202, 0.0802, 0.6615], ["N", "4e", 0.4743, 0.543, 0.7651], ["H", "4e", 0.0975, 0.6687, 0.4706], ["H", "4e", 0.1495, 0.6491, 0.0522], ["H", "4e", 0.2454, 0.6532, 0.5835], ["H", "4e", 0.2476, 0.6243, 0.8815], ["H", "4e", 0.3424, 0.6595, 0.4152], ["H", "4e", 0.4041, 0.6459, 0.0019]], "relaxed_in": "r²SCAN+rVV10", "before_relaxation": {"source": "a measured one from the Crystallography Open Database", "space_group": "P2_1/c", "cell": {"a": 9.018, "b": 7.395, "c": 12.575, "beta": 102.37}, "sites": [["Mn", "4e", 0.2319, 0.2433, 0.1833], ["C", "4e", 0.3057, 0.7236, 0.9614], ["N", "4e", 0.024, 0.0848, 0.1902], ["N", "4e", 0.0274, 0.536, 0.2382], ["N", "4e", 0.0797, 0.0138, 0.6669], ["N", "4e", 0.1673, 0.2078, 0.0071], ["N", "4e", 0.1872, 0.7416, 0.5212], ["N", "4e", 0.228, 0.2216, 0.9346], ["N", "4e", 0.2882, 0.2309, 0.8627], ["N", "4e", 0.3643, 0.5078, 0.6963], ["N", "4e", 0.4245, 0.0853, 0.6729], ["N", "4e", 0.4722, 0.5446, 0.7611], ["H", "4e", 0.103, 0.7064, 0.4751], ["H", "4e", 0.1686, 0.6578, 0.055], ["H", "4e", 0.2176, 0.655, 0.5702], ["H", "4e", 0.2747, 0.6265, 0.9108], ["H", "4e", 0.3226, 0.6695, 0.4224], ["H", "4e", 0.3978, 0.6908, 0.0115]]}}, "values": {"formation_energy_eV_per_atom": 0.04, "energy_above_hull_meV_per_atom": 301, "cohesive_energy_eV_per_atom": 4.02, "band_gap_eV": 2.68, "gap_is_direct": false, "least_direct_gap_eV": 2.78, "density_g_per_cm3": 1.85, "volume_Å3_per_atom": 10.62, "magnetic_order": "antiferromagnetic", "kind_of_order_is_decided_in_this_method": true, "net_moment_μB_per_formula_unit": 0.0, "covalent_groups_of_non_metals_per_formula_unit": {"CH6N": 1, "N3": 3}, "dimensions_of_bonding": 3, "is_polar": false, "nearest_neighbours_Å": {"N–H": 1.03, "C–H": 1.09, "N–N": 1.17, "Mn–N": 2.14}, "neighbours": {"Mn": "6 N at 2.14 to 2.20 Å [MnN₆ octahedron, angles 85 to 94°; 3 more N at 2.96 to 3.02 Å]", "C": "3 H at 1.09 Å and 1 N at 1.48 Å", "N1, N3, N4, N7, N8 and N9": "1 N at 1.17 to 1.18 Å and 1 Mn at 2.14 to 2.20 Å (N–N–Mn 119 to 134°)", "N2, N6 and N10": "2 N at 1.17 to 1.18 Å (178 to 179° apart)", "N5": "3 H (2 at 1.03 and 1 at 1.04 Å) and 1 C at 1.48 Å", "H1": "1 N at 1.03 Å, facing 1 N at 2.11 Å (N–H···N 146°)", "H2 and H3": "1 N at 1.03 to 1.04 Å, facing 1 N at 1.85 to 1.95 Å (N–H···N 162 to 172°)", "H4, H5 and H6": "1 C at 1.09 Å"}, "lowest_mixture_of_other_formulas": [{"formula": "N2", "space_group": "P4_2/mnm", "share_of_atoms": 0.315, "formation_energy_eV_per_atom": -0.047, "structure_is_from": "the Materials Project"}, {"formula": "NH3", "space_group": "P2_13", "share_of_atoms": 0.296, "formation_energy_eV_per_atom": -0.365, "structure_is_from": "the Materials Project"}, {"formula": "C3H6N6", "space_group": "P2_1/c", "share_of_atoms": 0.278, "formation_energy_eV_per_atom": -0.23}, {"formula": "MnN", "space_group": "Fm-3m", "share_of_atoms": 0.111, "formation_energy_eV_per_atom": -0.664, "structure_is_from": "the Materials Project"}], "energy_above_that_mixture_meV_per_atom": 301}, "measured": ["Measured at 290 K: a = 9.018 Å, b = 7.395 Å, c = 12.575 Å and β = 102.37° (Journal of the American Chemical Society, 2013; COD 4121031). The relaxed volume is 6.7% smaller. In the measured cell, the relaxed fractional coordinates put every atom but H within 0.17 Å of its measured place, and every H within 0.40 Å. A measured place of H is often rough, above all where it was found with X-rays, which hardly see H and put it too near the atom that it is bonded to.", "Measured: volume 11.37 Å³/atom (298 K, diffraction).", "Measured: volume 11.40 Å³/atom (320 K, diffraction).", "Measured: volume 11.38 Å³/atom (290 K, diffraction)."], "notes_on_the_results": {"notes": ["DFT reaches this structure both by itself and after a learned potential has taken the relaxation's first steps. No distortion of lower symmetry was looked for, except any that an order of spins or orbitals brings, so the crystal may be unstable against one.", "Its volume ends 7% smaller than in the measured structure from which it began.", "The formation energy is relative to antiferromagnetic δ-Mn (lower in r²SCAN+rVV10 than its usual form), graphite, N₂ molecules and H₂ molecules.", "The band gap is indirect, from a point near k = (0.04, 0.3, −0.44) to a point near k = (0.43, 0.39, 0.02). The least direct gap lies at a point near k = (0.29, 0.29, 0.09). Here k is in the reciprocal axes of the conventional cell."]}, "run_times": {"relaxation_and_ground_state": ["The learned potential PET-OMat, first guess at the structure, which DFT may not use (72 atoms): 23 s on 4 vCPUs (AMD EPYC).", "r²SCAN+rVV10 single point, 15 runs (spin-polarised): from 8 s (72 atoms, 16 k-points, light settings) to 27 s (144 atoms, 8 k-points, light settings) on 16 vCPUs (AMD EPYC), summing to 4.4 min.", "r²SCAN+rVV10 relaxation, 5 runs (72 atoms, spin-polarised): from 37 s (60 k-points, 2 steps) to 84 s (12 k-points, 16 steps) on 16 vCPUs (AMD EPYC), summing to 4.8 min.", "r²SCAN+rVV10 single point with band energies, 3 runs (72 atoms, 60 k-points, spin-polarised): from 1.7 min (bands at 85 k-points) to 2.1 min (bands at 75 k-points) on 16 vCPUs (AMD EPYC), summing to 5.8 min.", "Together these used 4.0 vCPU-hours."]}}